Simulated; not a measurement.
{"material": "Al₀.₀₆₂₅Ga₀.₉₃₇₅N/In₀.₃₇₅Al₀.₁₈₇₅Ga₀.₄₃₇₅N on Mg₀.₂₅Zn₀.₇₅O(0001)", "family": "junctions of wurtzite nitrides and oxides", "design": {"substrate": "Mg0.25Zn0.75O", "face": "0001", "first": "Al0.0625Ga0.9375N", "second": "In0.375Al0.1875Ga0.4375N"}, "junction": "Al₀.₀₆₂₅Ga₀.₉₃₇₅N/In₀.₃₇₅Al₀.₁₈₇₅Ga₀.₄₃₇₅N on Mg₀.₂₅Zn₀.₇₅O(0001)", "substrate": "Mg0.25Zn0.75O", "face": "0001", "method": "VASP. Each layer is strained to the substrate's lattice and relaxed in r²SCAN+rVV10. Its band edges are HSE06's, plus the shift that spin–orbit coupling gives the valence edge in r²SCAN. A superlattice of the two, relaxed in r²SCAN, lines them up. An alloy's conduction edge is the centre of its lowest unfolded valley.", "check_against_measurements": {"summary": "Against ten measured wurtzite junctions, all with GaN or ZnO as one side, changes in the barrier for holes were worse than predicting none. That comes from ScAlN on GaN, which missed a second-hand value (Jin et al., 2020, as quoted by Lonergan et al., 2026) by 0.79 eV. Our DFT code gives the same barrier within 0.01, and the cause is unchecked. Scandium was left out of these rules after that was seen. The other nine missed by 0.07 on average, where their measured barriers average only 0.11 and none is over 0.25, so they miss the bar too. Of four barriers for electrons, two came out at about half the measured value, and one at over twice it. Larger barriers are unchecked, and the gaps weren't scored.", "properties": {"barrier for electrons": {"bar": "missed, with only four measured junctions against the six needed, which were 0.18 eV off on barriers that average 0.33", "least_change_taken_as_resolved": "0.35 eV"}, "barrier for holes": {"bar": "missed, with an error in a change of 0.25 eV, or 0.09 without one junction with scandium, where predicting no change has 0.17 and the bar is half of that", "least_change_taken_as_resolved": "0.35 eV"}}, "failed": {"barrier for holes, counting one junction with scandium, which was then left out of the family": "an error in a change of 0.25 eV, against a bar of 0.09 and 0.17 for predicting no change"}}, "limits": "The atoms are at rest and the interfaces abrupt. Each layer is taken as coherent and uniform, whether or not it could be grown so. This method's gaps are mostly too small, by up to about 0.3 eV in cubic III–V compounds, 0.5 in cubic II–VI ones and 0.9 in ZnO, so it can close a narrow gap that is really open. On this polar face the layers' polarisation gives them fields. The barriers are the steps at the interfaces, without those. An alloy's small cell can split its top valence bands without any strain, which lifts its valence edge. The small cell also mixes the valleys, so the conduction edge can lie 0.3 eV above the cell's lowest level, and is then uncertain by about 0.1. The line-up is the mean over two cuts of the alloy's cell, of which the first is shown.", "definition": "A barrier is the step in energy that a carrier meets in passing from the first layer into the second, as the mean of the superlattice's two interfaces. For electrons it is the second layer's conduction edge less the first's, and for holes the first layer's valence edge less the second's.", "barriers_eV": {"HSE06": {"electrons": -0.737, "holes": -0.178}, "HSE06 with spin–orbit coupling": {"electrons": -0.737, "holes": -0.182}}, "alignment_as_calculated": "of type I, with both carriers in the second layer, though its smaller barrier is near enough to zero for the method's error to change the type", "fields_along_0001_in_the_superlattices_layers_MV_per_cm": [3.6, -3.2], "first_layer": {"material": "Al0.0625Ga0.9375N", "cell": "one special quasirandom structure of 32 atoms", "unstrained_a_by_Vegards_law_A": 3.177, "mean_strain_in_plane_percent": 1.67, "strain_along_growth_axis_percent": -0.76, "mean_tensile_stress_in_plane_GPa": 7.2, "mean_bond_lengths_A": {"Al–N": 1.913, "Ga–N": 1.963}, "band_gap_eV": {"HSE06": 3.131, "HSE06 with spin–orbit coupling": 3.131}, "HSE06_valleys_above_conduction_edge_eV": {"Γ": [0.0], "U": [2.24, 2.24, 2.24], "M": [2.93, 2.93, 2.93], "K": [3.31]}, "r2SCAN_splitting_of_top_two_valence_bands_by_strain_and_the_cells_low_symmetry_eV": 0.099, "structure_before_relaxing": {"cell_A": [[6.46, 0.0, 0.0], [-3.23, 5.595, 0.0], [0.0, 0.0, 10.234]], "symbols": ["Al", "N", "Ga", "N", "Ga", "N", "Ga", "N", "Ga", "N", "Ga", "N", "Ga", "N", "Ga", "N", "Ga", "N", "Ga", "N", "Ga", "N", "Ga", "N", "Ga", "N", "Ga", "N", "Ga", "N", "Ga", "N"], "positions_A": [[0.0, 1.865, 1.279], [0.0, 1.865, 3.198], [1.615, 0.932, 3.838], [1.615, 0.932, 0.64], [0.0, 1.865, 6.396], [0.0, 1.865, 8.315], [1.615, 0.932, 8.955], [1.615, 0.932, 5.757], [-1.615, 4.662, 1.279], [-1.615, 4.662, 3.198], [0.0, 3.73, 3.838], [0.0, 3.73, 0.64], [-1.615, 4.662, 6.396], [-1.615, 4.662, 8.315], [0.0, 3.73, 8.955], [0.0, 3.73, 5.757], [3.23, 1.865, 1.279], [3.23, 1.865, 3.198], [4.845, 0.932, 3.838], [4.845, 0.932, 0.64], [3.23, 1.865, 6.396], [3.23, 1.865, 8.315], [4.845, 0.932, 8.955], [4.845, 0.932, 5.757], [1.615, 4.662, 1.279], [1.615, 4.662, 3.198], [3.23, 3.73, 3.838], [3.23, 3.73, 0.64], [1.615, 4.662, 6.396], [1.615, 4.662, 8.315], [3.23, 3.73, 8.955], [3.23, 3.73, 5.757]]}, "structure_after_relaxing": {"cell_A": [[6.46, 0.0, 0.0], [-3.23, 5.595, 0.0], [0.0, 0.0, 10.258]], "symbols": ["Al", "N", "Ga", "N", "Ga", "N", "Ga", "N", "Ga", "N", "Ga", "N", "Ga", "N", "Ga", "N", "Ga", "N", "Ga", "N", "Ga", "N", "Ga", "N", "Ga", "N", "Ga", "N", "Ga", "N", "Ga", "N"], "positions_A": [[0.0, 1.865, 1.265], [0.0, 1.865, 3.166], [1.609, 0.936, 3.822], [1.579, 0.953, 0.675], [0.0, 1.865, 6.397], [0.0, 1.865, 8.349], [1.613, 0.934, 8.97], [1.613, 0.934, 5.78], [-1.614, 4.663, 1.266], [-1.615, 4.662, 3.22], [-0.0, 3.723, 3.822], [0.0, 3.688, 0.675], [-1.613, 4.663, 6.396], [-1.612, 4.664, 8.354], [-0.0, 3.727, 8.97], [-0.0, 3.727, 5.78], [3.23, 1.864, 1.266], [3.23, 1.865, 3.22], [4.851, 0.936, 3.822], [4.881, 0.953, 0.675], [3.23, 1.863, 6.396], [3.23, 1.862, 8.354], [4.847, 0.934, 8.97], [4.847, 0.934, 5.78], [1.614, 4.663, 1.266], [1.615, 4.662, 3.22], [3.23, 3.73, 3.832], [3.23, 3.73, 0.655], [1.613, 4.663, 6.396], [1.612, 4.664, 8.354], [3.23, 3.73, 8.961], [3.23, 3.73, 5.788]]}}, "second_layer": {"material": "In0.375Al0.1875Ga0.4375N", "cell": "one special quasirandom structure of 32 atoms", "unstrained_a_by_Vegards_law_A": 3.302, "mean_strain_in_plane_percent": -2.18, "strain_along_growth_axis_percent": 1.61, "mean_tensile_stress_in_plane_GPa": -8.1, "mean_bond_lengths_A": {"Al–N": 1.898, "Ga–N": 1.956, "In–N": 2.107}, "band_gap_eV": {"HSE06": 2.217, "HSE06 with spin–orbit coupling": 2.213}, "HSE06_valleys_above_conduction_edge_eV": {"Γ": [0.0], "U": [2.46, 2.5, 2.52], "K": [3.37], "M": [3.55, 3.58, 3.61]}, "r2SCAN_splitting_of_top_two_valence_bands_by_strain_and_the_cells_low_symmetry_eV": 0.033, "structure_before_relaxing": {"cell_A": [[6.46, 0.0, 0.0], [-3.23, 5.595, 0.0], [0.0, 0.0, 10.824]], "symbols": ["In", "N", "Ga", "N", "In", "N", "Ga", "N", "In", "N", "Ga", "N", "In", "N", "Al", "N", "In", "N", "Al", "N", "Ga", "N", "Ga", "N", "Al", "N", "In", "N", "Ga", "N", "Ga", "N"], "positions_A": [[0.0, 1.865, 1.353], [0.0, 1.865, 3.383], [1.615, 0.932, 4.059], [1.615, 0.932, 0.677], [0.0, 1.865, 6.765], [0.0, 1.865, 8.795], [1.615, 0.932, 9.471], [1.615, 0.932, 6.089], [-1.615, 4.662, 1.353], [-1.615, 4.662, 3.383], [0.0, 3.73, 4.059], [0.0, 3.73, 0.677], [-1.615, 4.662, 6.765], [-1.615, 4.662, 8.795], [0.0, 3.73, 9.471], [0.0, 3.73, 6.089], [3.23, 1.865, 1.353], [3.23, 1.865, 3.383], [4.845, 0.932, 4.059], [4.845, 0.932, 0.677], [3.23, 1.865, 6.765], [3.23, 1.865, 8.795], [4.845, 0.932, 9.471], [4.845, 0.932, 6.089], [1.615, 4.662, 1.353], [1.615, 4.662, 3.383], [3.23, 3.73, 4.059], [3.23, 3.73, 0.677], [1.615, 4.662, 6.765], [1.615, 4.662, 8.795], [3.23, 3.73, 9.471], [3.23, 3.73, 6.089]]}, "structure_after_relaxing": {"cell_A": [[6.46, 0.0, 0.0], [-3.23, 5.595, 0.0], [0.0, 0.0, 10.854]], "symbols": ["In", "N", "Ga", "N", "In", "N", "Ga", "N", "In", "N", "Ga", "N", "In", "N", "Al", "N", "In", "N", "Al", "N", "Ga", "N", "Ga", "N", "Al", "N", "In", "N", "Ga", "N", "Ga", "N"], "positions_A": [[-0.015, 1.867, 1.398], [-0.043, 1.839, 3.567], [1.641, 0.936, 4.129], [1.61, 0.956, 0.512], [-0.016, 1.87, 6.792], [-0.017, 1.916, 8.94], [1.616, 0.946, 9.478], [1.718, 0.982, 6.051], [-1.607, 4.658, 1.325], [-1.533, 4.717, 3.464], [0.037, 3.767, 4.054], [0.141, 3.791, 0.55], [-1.566, 4.657, 6.868], [-1.576, 4.626, 9.002], [0.027, 3.736, 9.532], [0.128, 3.795, 5.979], [3.245, 1.86, 1.368], [3.271, 1.752, 3.489], [4.817, 0.894, 4.09], [4.848, 0.783, 0.556], [3.245, 1.837, 6.805], [3.238, 1.854, 8.792], [4.835, 0.907, 9.482], [4.755, 0.852, 6.01], [1.597, 4.674, 1.283], [1.529, 4.772, 3.224], [3.177, 3.753, 4.135], [3.083, 3.801, 0.579], [1.6, 4.668, 6.824], [1.559, 4.643, 8.793], [3.19, 3.725, 9.477], [3.145, 3.679, 6.254]]}}, "superlattice_before_relaxing": {"cell_A": [[6.46, 0.0, 0.0], [-3.23, 5.595, 0.0], [0.0, 0.0, 31.667]], "symbols": ["Al", "N", "Ga", "N", "Ga", "N", "Ga", "N", "Ga", "N", "Ga", "N", "Ga", "N", "Ga", "N", "Ga", "N", "Ga", "N", "Ga", "N", "Ga", "N", "Ga", "N", "Ga", "N", "Ga", "N", "Ga", "N", "Al", "N", "Ga", "N", "Ga", "N", "Ga", "N", "Ga", "N", "Ga", "N", "Ga", "N", "Ga", "N", "In", "N", "Ga", "N", "In", "N", "Ga", "N", "In", "N", "Ga", "N", "In", "N", "Al", "N", "In", "N", "Al", "N", "Ga", "N", "Ga", "N", "Al", "N", "In", "N", "Ga", "N", "Ga", "N", "In", "N", "Ga", "N", "In", "N", "Ga", "N", "In", "N", "Al", "N", "Al", "N", "In", "N"], "positions_A": [[0.0, 1.865, 1.265], [0.0, 1.865, 3.166], [1.609, 0.936, 3.822], [1.579, 0.953, 0.675], [0.0, 1.865, 6.397], [0.0, 1.865, 8.349], [1.613, 0.934, 8.97], [1.613, 0.934, 5.78], [-1.614, 4.663, 1.266], [-1.615, 4.662, 3.22], [-0.0, 3.723, 3.822], [0.0, 3.688, 0.675], [-1.613, 4.663, 6.396], [-1.612, 4.664, 8.354], [0.0, 3.727, 8.97], [0.0, 3.727, 5.78], [3.23, 1.864, 1.266], [3.23, 1.865, 3.22], [4.851, 0.936, 3.822], [4.881, 0.953, 0.675], [3.23, 1.863, 6.396], [3.23, 1.862, 8.354], [4.847, 0.934, 8.97], [4.847, 0.934, 5.78], [1.614, 4.663, 1.266], [1.615, 4.662, 3.22], [3.23, 3.73, 3.832], [3.23, 3.73, 0.655], [1.613, 4.663, 6.396], [1.612, 4.664, 8.354], [3.23, 3.73, 8.961], [3.23, 3.73, 5.788], [0.0, 1.865, 11.523], [0.0, 1.865, 13.424], [1.609, 0.936, 14.08], [1.579, 0.953, 10.932], [-1.614, 4.663, 11.524], [-1.615, 4.662, 13.478], [-0.0, 3.723, 14.08], [0.0, 3.688, 10.932], [3.23, 1.864, 11.524], [3.23, 1.865, 13.478], [4.851, 0.936, 14.08], [4.881, 0.953, 10.932], [1.614, 4.663, 11.524], [1.615, 4.662, 13.478], [3.23, 3.73, 14.089], [3.23, 3.73, 10.912], [-0.015, 1.867, 16.785], [-0.043, 1.839, 18.954], [1.641, 0.936, 19.516], [1.61, 0.956, 15.898], [-0.016, 1.87, 22.178], [-0.017, 1.916, 24.327], [1.616, 0.946, 24.864], [1.718, 0.982, 21.438], [-1.607, 4.658, 16.712], [-1.533, 4.717, 18.851], [0.037, 3.767, 19.44], [0.141, 3.791, 15.936], [-1.566, 4.657, 22.255], [-1.576, 4.626, 24.389], [0.027, 3.736, 24.919], [0.128, 3.795, 21.365], [3.245, 1.86, 16.754], [3.271, 1.752, 18.875], [4.817, 0.894, 19.477], [4.848, 0.783, 15.943], [3.245, 1.837, 22.192], [3.238, 1.854, 24.179], [4.835, 0.907, 24.868], [4.755, 0.852, 21.397], [1.597, 4.674, 16.669], [1.529, 4.772, 18.61], [3.177, 3.753, 19.522], [3.083, 3.801, 15.966], [1.6, 4.668, 22.211], [1.559, 4.643, 24.179], [3.19, 3.725, 24.863], [3.145, 3.679, 21.641], [-0.015, 1.867, 27.638], [-0.043, 1.839, 29.807], [1.641, 0.936, 30.37], [1.61, 0.956, 26.752], [-1.607, 4.658, 27.565], [-1.533, 4.717, 29.705], [0.037, 3.767, 30.294], [0.141, 3.791, 26.79], [3.245, 1.86, 27.608], [3.271, 1.752, 29.729], [4.817, 0.894, 30.33], [4.848, 0.783, 26.796], [1.597, 4.674, 27.523], [1.529, 4.772, 29.464], [3.177, 3.753, 30.376], [3.083, 3.801, 26.82]]}, "superlattice_after_relaxing": {"cell_A": [[6.46, 0.0, 0.0], [-3.23, 5.595, 0.0], [0.0, 0.0, 31.667]], "symbols": ["Al", "N", "Ga", "N", "Ga", "N", "Ga", "N", "Ga", "N", "Ga", "N", "Ga", "N", "Ga", "N", "Ga", "N", "Ga", "N", "Ga", "N", "Ga", "N", "Ga", "N", "Ga", "N", "Ga", "N", "Ga", "N", "Al", "N", "Ga", "N", "Ga", "N", "Ga", "N", "Ga", "N", "Ga", "N", "Ga", "N", "Ga", "N", "In", "N", "Ga", "N", "In", "N", "Ga", "N", "In", "N", "Ga", "N", "In", "N", "Al", "N", "In", "N", "Al", "N", "Ga", "N", "Ga", "N", "Al", "N", "In", "N", "Ga", "N", "Ga", "N", "In", "N", "Ga", "N", "In", "N", "Ga", "N", "In", "N", "Al", "N", "Al", "N", "In", "N"], "positions_A": [[-0.002, 1.859, 1.215], [-0.003, 1.864, 3.121], [1.609, 0.938, 3.804], [1.587, 0.949, 0.656], [0.003, 1.863, 6.389], [0.002, 1.863, 8.33], [1.613, 0.932, 8.96], [1.612, 0.935, 5.753], [-1.591, 4.666, 1.27], [-1.601, 4.663, 3.211], [0.003, 3.716, 3.815], [0.02, 3.696, 0.621], [-1.613, 4.663, 6.375], [-1.613, 4.665, 8.327], [-0.002, 3.727, 8.95], [0.002, 3.722, 5.761], [3.247, 1.841, 1.258], [3.239, 1.852, 3.203], [4.857, 0.938, 3.818], [4.888, 0.929, 0.571], [3.23, 1.863, 6.378], [3.228, 1.861, 8.329], [4.846, 0.934, 8.951], [4.852, 0.935, 5.763], [1.608, 4.672, 1.284], [1.61, 4.667, 3.219], [3.236, 3.726, 3.806], [3.232, 3.731, 0.765], [1.617, 4.661, 6.377], [1.613, 4.663, 8.329], [3.231, 3.729, 8.94], [3.232, 3.728, 5.759], [-0.007, 1.869, 11.5], [-0.015, 1.874, 13.39], [1.598, 0.941, 14.019], [1.578, 0.952, 10.917], [-1.617, 4.655, 11.511], [-1.62, 4.65, 13.463], [0.014, 3.727, 14.067], [-0.004, 3.688, 10.9], [3.234, 1.869, 11.509], [3.235, 1.875, 13.459], [4.853, 0.92, 14.054], [4.878, 0.955, 10.901], [1.612, 4.662, 11.489], [1.61, 4.661, 13.422], [3.205, 3.742, 14.084], [3.23, 3.729, 10.881], [-0.018, 1.862, 16.833], [-0.047, 1.838, 19.001], [1.638, 0.938, 19.548], [1.588, 0.947, 15.915], [-0.021, 1.868, 22.194], [-0.017, 1.917, 24.347], [1.618, 0.948, 24.869], [1.718, 0.985, 21.473], [-1.612, 4.668, 16.767], [-1.539, 4.719, 18.905], [0.033, 3.768, 19.473], [0.127, 3.788, 16.01], [-1.572, 4.656, 22.269], [-1.577, 4.626, 24.409], [0.029, 3.738, 24.925], [0.127, 3.795, 21.4], [3.232, 1.852, 16.762], [3.264, 1.748, 18.897], [4.809, 0.894, 19.504], [4.853, 0.788, 15.986], [3.244, 1.84, 22.215], [3.242, 1.857, 24.204], [4.836, 0.907, 24.883], [4.749, 0.852, 21.426], [1.594, 4.679, 16.705], [1.521, 4.773, 18.649], [3.168, 3.746, 19.541], [3.087, 3.808, 16.033], [1.599, 4.669, 22.231], [1.562, 4.645, 24.202], [3.191, 3.727, 24.881], [3.141, 3.678, 21.665], [-0.008, 1.873, 27.624], [-0.036, 1.849, 29.785], [1.623, 0.933, 30.371], [1.617, 0.96, 26.757], [-1.596, 4.662, 27.554], [-1.514, 4.727, 29.692], [0.023, 3.757, 30.316], [0.151, 3.796, 26.794], [3.247, 1.855, 27.62], [3.267, 1.741, 29.752], [4.84, 0.909, 30.321], [4.851, 0.782, 26.816], [1.597, 4.675, 27.537], [1.515, 4.775, 29.487], [3.194, 3.763, 30.32], [3.085, 3.801, 26.848]]}, "run_times": ["r²SCAN+rVV10 relaxation of a strained layer in VASP, 2 runs (32 atoms): 1,433 to 1,948 s each on 16 vCPUs (AMD EPYC).", "r²SCAN and HSE06 levels of a strained layer in VASP, 2 runs (32 atoms): 4,823 to 5,203 s each on 16 vCPUs (AMD EPYC, Intel Xeon).", "r²SCAN levels of a strained layer, without and with spin–orbit coupling, in VASP, 2 runs (32 atoms): 1,259 to 1,568 s each on 16 vCPUs (AMD EPYC).", "r²SCAN relaxation of the superlattice in VASP, 3 runs (96 atoms): 2,279 to 4,841 s each on 60 vCPUs (AMD EPYC)."]}